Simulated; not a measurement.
{"formula": "KHTeO3", "space_group": "P-1", "property": "spin–orbit splittings at the band edges", "method": {"name": "r²SCAN with spin–orbit coupling", "program": "dft", "known_error": "In our tests on 11 semiconductors with no atom heavier than tellurium, r²SCAN's split-off energies were typically 5% under the measured ones (in Carrier and Wei, arXiv:cond-mat/0403409), while its gaps are usually too narrow, and its spin splittings have had only one test against measurement (Sakano et al., arXiv:1205.3005)."}, "notes": ["The bands, and so the gap, were made self-consistent with spin–orbit coupling, with no atom moved.", "The crystal has an inversion, which with time reversal keeps every level twofold, so no band's spins are split.", "Coordinates of k are in the reciprocal axes of the conventional cell.", "The remaining notes are on the crystal's structure and ground state.", "The gap in r²SCAN is typically 20 to 30% too narrow, by our tests."], "caution": "The crystal's structure or ground state is in some doubt; see the notes after the results.", "values": {"r²SCAN_gap_without_the_coupling_eV": 3.78, "r²SCAN_gap_with_the_coupling_eV": 3.76, "valence_top_at": "Γ", "conduction_bottom_at": "zone-boundary point k = (0.5, 0.5, −0.5)", "valence_spin_splitting_meV": 0, "valence_spin_splitting_coefficient_α_eV_Å": 0, "conduction_spin_splitting_meV": 0, "conduction_spin_splitting_coefficient_α_eV_Å": 0}, "structure": {"cell": {"a": 5.624, "b": 6.772, "c": 6.655, "alpha": 118.25, "beta": 115.81, "gamma": 80.6}, "sites": [["K", "2i", 0.0673, 0.313, 0.2099], ["H", "2i", 0.4462, 0.597, 0.8504], ["Te", "2i", 0.3579, 0.0959, 0.6993], ["O", "2i", 0.2616, 0.3604, 0.6749], ["O", "2i", 0.2923, 0.9268, 0.2758], ["O", "2i", 0.4783, 0.247, 0.0711]], "relaxed_in": "r²SCAN", "starting_structure": "a calculated one from the Alexandria database"}, "ground_state": {"method": "r²SCAN", "program": "dft", "energy_above_hull_meV_per_atom": 9, "magnetic_order": "none"}, "notes_on_the_results": {"notes": ["Without the coupling, neither edge is a threefold level that lies clear of the other bands, so no split-off energy is given.", "The remaining notes are on the crystal's structure and ground state.", "The crystal's relaxation moved far from the starting structure."]}, "run_times": {"this_property": ["r²SCAN+SOC single point with band energies (12 atoms, 48 k-points, with a search for the band edges over many further k-points): 6 s on 16 vCPUs (AMD EPYC)."]}}